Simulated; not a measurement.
{"formula": "KCoFe2Br8", "space_group": "P1", "property": "refractive index and optical absorption", "method": {"name": "r²SCAN+U+rVV10 by independent particles, moved to HSE06's gap, without excitons, local fields, phonons or spin–orbit coupling", "program": "dft", "known_error": "We have no test on magnets, and in our tests on 54 other crystals with direct gaps over 1.2 eV, it missed the refractive index measured below the gap by 3% on average."}, "notes": ["In a magnet one shift for all transitions is crude, and those within an ion's own shell, which colour many such crystals, are missing.", "The onsets share the error of HSE06's gap. In our tests on 44 magnetic insulators of 3d metals, HSE06 missed the measured gap, mostly an edge of absorption, by 0.7 eV on average, and was usually too wide.", "Coordinates of k are in the reciprocal axes of the conventional cell.", "The remaining notes are on the crystal's structure and ground state.", "In our tests on five chlorides and bromides, the gap in r²SCAN with a U was up to 1.5 eV too narrow.", "r²SCAN+U+rVV10 can choose the wrong magnetic order, or give one to a crystal that really has none.", "With a U, an order of the d orbitals can distort a crystal far more than it really does."], "structure": {"cell": {"a": 6.424, "b": 6.482, "c": 9.311, "alpha": 84.05, "beta": 84.71, "gamma": 70.3}, "sites": [["K", "1a", 0, 0, 0], ["Co", "1a", 0.9634, 0.0342, 0.5175], ["Fe", "1a", 0.3575, 0.4299, 0.2954], ["Fe", "1a", 0.6001, 0.6679, 0.7268], ["Br", "1a", 0.1886, 0.7559, 0.7085], ["Br", "1a", 0.215, 0.2791, 0.5077], ["Br", "1a", 0.2449, 0.819, 0.3056], ["Br", "1a", 0.2581, 0.3673, 0.0744], ["Br", "1a", 0.6271, 0.7594, 0.9657], ["Br", "1a", 0.717, 0.2574, 0.7175], ["Br", "1a", 0.7311, 0.8009, 0.4912], ["Br", "1a", 0.7518, 0.3053, 0.2958]], "relaxed_in": "r²SCAN+U+rVV10 (U = 2.3 eV on Co and 2.5 eV on Fe)", "starting_structure": "a calculated one from the Alexandria database"}, "values": {"refractive_index_at_long_wavelengths": 1.98, "electronic_permittivity": 3.9, "refractive_index_at_589_nm": 2.11, "refractive_index_at_589_nm_by_polarisation": {"at 31° from c": 2.09, "at 49° from b": 2.11, "at 44° from a": 2.14}, "birefringence_at_long_wavelengths": 0.036, "birefringence_at_589_nm": 0.053, "abbe_number": null, "onset_of_direct_absorption_at_1_per_μm_eV": 1.66, "onset_above_band_gap_eV": 0.2, "onset_of_direct_absorption_at_10_per_μm_eV": 2.68, "direct_absorption_at_589_nm_per_μm": 0, "efficiency_of_an_ideal_solar_cell_0.5_μm_thick_by_direct_absorption_percent": 18.3}, "ground_state": {"method": "r²SCAN+U+rVV10", "program": "dft", "energy_above_hull_meV_per_atom": 79, "magnetic_order": "ferrimagnetic"}, "notes_on_the_results": {"notes": ["Every transition is moved up by 0.56 eV, which makes the least direct gap 1.46 eV, as in HSE06. That is also its band gap.", "The transition across r²SCAN+U+rVV10's least direct gap, at the zone-boundary point k = (0, 0.5, 0.5), is forbidden or nearly so: its Kane energy 2|p|²/m is under 0.01 eV. No transition at that point up to 3.0 eV higher has a mean Kane energy of 1 eV.", "Some polarisation reaches 1 per μm at 1.63 eV, and at 1.72 eV all of them do, a spread of 0.09 eV. The first polarisation lies nearly perpendicular to the ab plane and the last at 25° from a, 73° apart.", "Up to 8 eV, the mean ε₂, smoothed by 0.1 eV, has peaks of 0.35 at 1.8 eV, 1.8 at 3.3 eV, 1.8 at 4.7 eV and 1.6 at 5.9 eV.", "The mean index rises by 0.2955 from 656 to 486 nm, for an Abbe number of 3.8, which doesn't count, since the crystal absorbs at or near those wavelengths.", "Sunlight (AM1.5G) offers 30.5 mA/cm² above the band gap of 1.46 eV, of which a film 500 nm thick on a mirror, with no reflection at its front, absorbs 17.4. With only the radiative loss of a perfect absorber with that gap, a film's efficiency would be 18.3%.", "The remaining notes are on the crystal's structure and ground state.", "The crystal's relaxation began in space group C2/m with 12 atoms in the primitive cell, and didn't keep that symmetry."]}, "run_times": {"this_property": ["HSE06 single point with band energies (12 atoms, 24 k-points, bands at 8 k-points, spin-polarised): 42 s on 16 vCPUs (AMD EPYC).", "r²SCAN+U+rVV10 single point with independent-particle optics (12 atoms, 120 k-points, 60-point k-mesh for the optics, 139 bands, k·p interpolation between the k-points, spin-polarised): 63 s on 16 vCPUs (AMD EPYC).", "r²SCAN+U+rVV10 single point with independent-particle optics (12 atoms, 120 k-points, 1 k-point for the optics, 35 empty bands, spin-polarised): 2.1 min on 16 vCPUs (AMD EPYC).", "Together these used 62 vCPU-minutes."]}}